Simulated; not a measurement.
{"formula": "Ta8Tc", "space_group": "I4/mmm", "property": "Bader charges", "method": {"name": "r²SCAN, with Bader's analysis of the density", "program": "our DFT code", "known_error": "In our tests on over 100 crystals, our DFT code's and VASP's mean charges of an element differed by 0.01 e in the median, and by about 0.3 e at most, in perchlorates, where our DFT code's match a calculation with all the electrons."}, "notes": ["Sites are numbered by element in the order of the structure's list, and are given only where an element's atoms differ by 0.05 e or more.", "A Bader charge is not an oxidation state: in a salt it's usually smaller, and in an alloy it also counts how the atoms share the space.", "Our own script averages the atoms' charges, and gives any maximum of the density on a bond between two like atoms of a non-metal or metalloid to those atoms.", "Electrons between the atoms, as in an electride, count as an atom's unless the density has a maximum there.", "The values leave out spin–orbit coupling."], "structure": {"cell": {"a": 9.866, "c": 3.246}, "sites": [["Ta", "8h", 0.3381, 0.3381, 0], ["Ta", "8i", 0.3346, 0, 0], ["Tc", "2a", 0, 0, 0]], "relaxed_in": "r²SCAN", "starting_structure": "a calculated one from the Alexandria database"}, "values": {"mean_charges_e": {"Ta": 0.14, "Tc": -1.12}, "charges_of_unlike_sites_e": {"Ta1": 0.26, "Ta2": 0.02}, "mean_basin_volumes_Å3": {"Ta": 17.3, "Tc": 19.3}}, "ground_state": {"method": "r²SCAN", "program": "our DFT code", "energy_above_hull_meV_per_atom": 25, "magnetic_order": "none"}, "run_times": {"this_property": ["Our DFT code, r²SCAN single point with Bader charges (9 atoms, 648 k-points): 70 s on 4 vCPUs (Intel Xeon)."]}}